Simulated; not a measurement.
{"formula": "SrNb2O6", "space_group": "Pbam", "property": "dielectric response", "method": {"name": "r²SCAN perturbation theory, at 0 K", "program": "dft", "known_error": "In our tests against measurements, in r²SCAN, electronic permittivities under 5, in transition metals' compounds, were typically 10% off (4 crystals), and static ones over 40 were from 6 to 130% too high, the largest worst (8, mostly measured at room temperature)."}, "notes": ["The indices and the reflectance, at normal incidence, hold well below the gap and above the vibrations, and the polarisability is by Clausius and Mossotti's relation. A single permittivity is a mean over directions, and the single index and the reflectance follow from the mean electronic permittivity. The principal indices are listed lowest first, and the birefringence is their spread.", "Tensors have x along a and y in the plane of a and b, and a Born tensor is that of the atom at its site's listed position, with a row for each direction of the field. An element's sites are numbered in the structure's order.", "The listed frequencies are harmonic, at Γ and transverse, with each degenerate set given once. Stability away from Γ wasn't calculated.", "The remaining notes are on the crystal's structure and ground state.", "In a wide-gap oxide of Ti, V, Nb, Ta, Mo or W, the gap in r²SCAN is typically 0 to 15% below the measured edge of absorption, by our tests."], "values": {"static_permittivity": 49.3, "electronic_permittivity": 4.71, "ionic_permittivity": 44.6, "refractive_index": 2.17, "principal_refractive_indices": [2.034, 2.138, 2.328], "birefringence": 0.294, "reflectance_below_the_gap": 0.136, "electronic_polarisability_Å3_per_formula_unit": 15.9, "static_permittivity_tensor": [[17.1, 0, 0], [0, 53.2, 0], [0, 0, 77.7]], "electronic_permittivity_tensor": [[4.14, 0, 0], [0, 4.57, 0], [0, 0, 5.42]], "born_charges_e": [{"site": "Sr", "mean": 2.84, "tensor": [[3.22, -0.24, 0], [-0.09, 2.66, 0], [0, 0, 2.62]]}, {"site": "Nb", "mean": 6.8, "tensor": [[5.19, 0.31, 0], [-1.04, 6.64, 0], [0, 0, 8.56]]}, {"site": "O1", "mean": -3.12, "tensor": [[-1.35, -0.1, 0], [0.1, -1.23, 0], [0, 0, -6.77]]}, {"site": "O2", "mean": -2.63, "tensor": [[-3.06, -1.58, 0], [-1.84, -3.38, 0], [0, 0, -1.46]]}, {"site": "O3", "mean": -2.46, "tensor": [[-2.39, 0.44, 0], [1.0, -3.36, 0], [0, 0, -1.64]]}], "infrared_active_frequencies_cm-1": [62, 68, 96, 111, 136, 138, 164, 170, 193, 292, 314, 318, 336, 347, 414, 422, 425, 545, 550, 659, 754, 831], "permittivity_that_each_adds": [0.04, 8.4, 1.34, 0.19, 0.03, 2.42, 1.65, 22.2, 2.99, 0.39, 0.57, 0.29, 0.1, 0.49, 0.0, 0.24, 0.42, 1.41, 1.0, 0.36, 0.08, 0.04], "other_optical_frequencies_cm-1": [59, 71, 76, 108, 114, 178, 186, 197, 210, 250, 252, 263, 271, 301, 306, 308, 321, 359, 367, 398, 457, 463, 500, 523, 529, 668, 704, 711, 863], "highest_polar_longitudinal_frequency_cm-1": 875}, "measured": ["Measured on SrNb2O6 (P21/c): static permittivity 28 (polycrystal, 92% dense, 295 K, dielectric spectroscopy).", "Measured on SrNb2O6 (P21/c): static permittivity 20.1 (ceramic, at microwave frequency).", "Measured on SrNb2O6 (P21/c): static permittivity 20.1 (ceramic, microwave frequency)."], "structure": {"cell": {"a": 5.862, "b": 10.669, "c": 3.847}, "sites": [["Sr", "2a", 0, 0, 0], ["Nb", "4h", 0.0452, 0.3519, 0.5], ["O", "4g", 0.1023, 0.3606, 0], ["O", "4h", 0.1031, 0.8024, 0.5], ["O", "4h", 0.2102, 0.54, 0.5]], "relaxed_in": "r²SCAN", "starting_structure": "a guess, made by putting other elements into another crystal's structure, and relaxing or resizing it with learned potentials"}, "ground_state": {"method": "r²SCAN", "program": "dft", "energy_above_hull_meV_per_atom": 22, "magnetic_order": "none"}, "notes_on_the_results": {"notes": ["Of the 44.6 that the ions add to the mean permittivity, 22.2 comes from the vibration at 170 cm⁻¹ (kinetic energy 74% O and 24% Nb) and 8.40 from that at 68 cm⁻¹ (74% Sr, 16% O and 10% Nb). The polar vibrations' mean frequency, weighted by what each adds and taken over inverse squares, is 121 cm⁻¹.", "The lowest optical vibration's kinetic energy is 65% Nb and 29% Sr, and the highest one's 89% O and 11% Nb.", "The structure's symmetry forbids piezoelectricity.", "The remaining notes are on the crystal's structure and ground state.", "The crystal lies 22 meV per atom above another structure of this formula, a measured one (COD 1530911) in space group P2_1/c."]}, "run_times": {"this_property": ["r²SCAN DFPT Γ-point phonons, permittivity and Born charges with their ground state (18 atoms, 40 k-points, further k-points of its own for the field's response): 64 s on 16 vCPUs (AMD EPYC).", "r²SCAN DFPT Γ-point phonons with their ground state (18 atoms, 168 k-points): 49 s on 16 vCPUs (AMD EPYC).", "Together these used 30 vCPU-minutes."]}}